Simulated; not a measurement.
{"formula": "Ho5YN6", "space_group": "C2/m", "property": "Bader charges", "method": {"name": "r²SCAN, with Bader's analysis of the density", "program": "our DFT code", "known_error": "In our tests on ten compounds of lanthanides with 4f in the core, our DFT code's charge on the lanthanide was 0.03 to 0.08 e higher than VASP's, and no other element's differed by more."}, "notes": ["A Bader charge is not an oxidation state: in a salt it's usually smaller, and in an alloy it also counts how the atoms share the space.", "Our own script averages the atoms' charges, and gives any maximum of the density on a bond between two like atoms of a non-metal or metalloid to those atoms.", "The remaining notes are on the crystal's structure and ground state.", "Ho is calculated as trivalent, with its 4f electrons held in the core, so their moment and levels are left out. Its PAW file is pslibrary's, regenerated with an added f projector that was set by agreement with VASP."], "caution": "The crystal's structure or ground state is in some doubt; see the notes after the results.", "values": {"mean_charges_e": {"Ho": 1.9, "Y": 1.97, "N": -1.91}, "mean_basin_volumes_Å3": {"Ho": 13.6, "Y": 12.8, "N": 15.3}}, "structure": {"cell": {"a": 5.951, "b": 10.308, "c": 5.951, "beta": 109.47}, "sites": [["Ho", "2a", 0, 0, 0], ["Ho", "4g", 0, 0.3331, 0], ["Ho", "4h", 0, 0.1666, 0.5], ["Y", "2d", 0, 0.5, 0.5], ["N", "4i", 0.249, 0, 0.7508], ["N", "8j", 0.2492, 0.1673, 0.2494]], "relaxed_in": "r²SCAN", "starting_structure": "a calculated one from the Alexandria database"}, "ground_state": {"method": "r²SCAN", "program": "our DFT code", "energy_above_hull_meV_per_atom": 2, "magnetic_order_without_4f_moments": "none"}, "notes_on_the_results": {"notes": ["The remaining notes are on the crystal's structure and ground state.", "In r²SCAN, a gap as narrow as this crystal's is often half the real one, or less."]}, "run_times": {"this_property": ["Our DFT code, r²SCAN single point with Bader charges (12 atoms, 240 k-points): 51 s on 4 vCPUs (Intel Xeon)."]}}